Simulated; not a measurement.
{"film": "organosilicate glass (SiCOH) with one methyl group to three Si", "guest": "Ga", "method": "Plane-wave PAW DFT in our DFT code, at Γ, in fixed periodic cells with one added atom of the guest. Many starts were proposed by a learned potential, and r²SCAN found every structure here, with a cutoff of 330 eV, coarse grids and a held total spin. Energies are single points at those structures, with a free spin and the program's search for lower electronic states, in r²SCAN, r²SCAN+rVV10 and PBEsol at 570 eV, and in HSE06 and DD-PBE0 at 510 eV. (The cutoffs are smooth, and the program's warnings quote their upper ends, 10% higher.) Another method may prefer another site, spin or path than r²SCAN's. DD-PBE0 is PBE0 with 1/ε∞ of exact exchange, here 0.48. A full shell with a wide gap was tested for a magnetic state only in r²SCAN. There is no spin–orbit coupling, and no thermal or zero-point term. A cell's highest filled and lowest empty Kohn–Sham levels are given where they lie at the guest, shifted for its images, which can put them outside the gap.", "cells": "The film is modelled by 5 periodic cells, with no surface, which were chosen from 12 for a low energy and a wide gap. Each was built from chosen groups, with no dangling bond, by Wooten, Winer and Weaire's bond switching on our own rough springs, at a chosen 1.72 g/cm³, so its chemistry is assumed, and a deposited film has more defects. The learned potential PET-MAD-S 1.6 then relaxed each, with or without a brief anneal, and kept whichever of 60 or more local disturbances lowered it, and r²SCAN+rVV10 relaxed it to zero stress. This record uses 3 of them.", "check_against_measurements": "We found no measured energy of solution or charge level to check these against. Ten ions' bonds in silica, two silicate glasses and As₂Se₃ were a mean of 3.7% from those in X-ray absorption, and mostly too long, which missed our mark of 3%. The measured ions have compensating charges nearby, which these lack, and six are in a glass of another composition.", "known_errors": "Cells scatter by a median 0.14 eV, and in 10 trials another seed's first search moved the stablest energy by a mean of 0.15 eV (each about 6% of a typical one), and at worst by 0.65 eV. In cells four times as large, 9 energies at charge +1 moved by a mean of 0.02 eV (about 1%), 16 at +2 by 0.10 eV (2%), and 10 at higher charges by 0.25 eV (5%), and at worst by 0.53 eV. About a tenth of charged sites have a potential that is centred away from the guest, and can be further off. VASP's r²SCAN, at the same structures, differed from 21 energies of solution by a mean of 0.04 eV (1.5%). A search twice as hard found a site over 0.1 eV lower for 16 of 81 charges, and ended that much higher for 3. Real films have rarer and deeper sites, and other defects, than a few small cells do, and their density may differ.", "film_alone": {"atoms_in_a_cell": {"Si": 30, "C": 10, "O": 55, "H": 30}, "density_g_per_cm3": 1.79, "r²SCAN_permittivity_at_Γ_as_a_median_of_three_cells": {"static": 3.27, "optical": 2.07}, "gap_at_Γ_eV": {"r²SCAN": 6.36, "r²SCAN+rVV10": 6.22, "PBEsol": 5.68, "HSE06": 7.25, "DD-PBE0": 10.12}}, "definitions": "An energy of solution is that of moving one atom from its own crystal (orthorhombic (α) Ga, relaxed in each semilocal method on a dense mesh), or from the vacuum, to the lowest site found in a cell. Any electrons go to or from the middle of that method's gap. A real contact sets another Fermi level, and each eV higher adds the charge × 1 eV, so a negative energy needn't mean that the metal dissolves. A charge is the whole cell's, and needn't be the guest's oxidation state. Its images are corrected by Kumagai and Oba's scheme. Charges from 0 to +2 were tried. A learned potential relaxed over 100 starts in a cell, in its voids and its bonds, and at each charge r²SCAN relaxed the lowest few and some others. The guest replaces no atom, so a slow reaction with the film could end lower. A charge has values only if r²SCAN leaves no loose electron, hole or spin in the film in at least half of the cells, though the film's own bonds may take up or give a pair of electrons. A level under 0 or over the gap lies in a band. Two of the film's atoms count as bonded up to 0.33 Å over their covalent radii's sum, unless both are Si, Ge, B or P and they share two or more N, O or C neighbours. A bond is listed as broken or made only if their distance also changes by over 0.5 Å, and a metal's contacts with metals, Si or Ge aren't listed.", "stablest_charge_at_mid-gap": {"r²SCAN": "+1", "r²SCAN+rVV10": "+1", "PBEsol": "+1", "HSE06": "+1", "DD-PBE0": "+1"}, "its_mean_energy_of_solution_eV": {"from_its_crystal": {"r²SCAN": 1.36, "r²SCAN+rVV10": 1.23, "PBEsol": 1.32}, "from_the_free_atom": {"r²SCAN": -1.48, "r²SCAN+rVV10": -1.8, "PBEsol": -1.75, "HSE06": -1.59, "DD-PBE0": -1.83}}, "references'_moments_μB": {"the_free_atom": 1.0}, "mean_charge_levels_over_the_valence_edge_eV": {"r²SCAN": {"+2/+1": -0.12, "+1/0": 4.37}, "r²SCAN+rVV10": {"+2/+1": -0.1, "+1/0": 4.38}, "PBEsol": {"+2/+1": -0.38, "+1/0": 4.26}, "HSE06": {"+2/+1": 0.47, "+1/0": 5.1}, "DD-PBE0": {"+2/+1": 2.32, "+1/0": 6.82}}, "methods_agree_on": {"the_stablest_charge": true, "the_sign_from_its_crystal": true, "the_sign_from_the_free_atom": true}, "by_charge": {"0": {"mean_from_its_crystal_eV": {"r²SCAN": 2.55, "r²SCAN+rVV10": 2.5, "PBEsol": 2.73}, "mean_from_the_free_atom_eV": {"r²SCAN": -0.29, "r²SCAN+rVV10": -0.54, "PBEsol": -0.33, "HSE06": -0.11, "DD-PBE0": -0.07}, "r²SCAN_lowest_sites": {"cell 1": {"from_its_crystal_eV": 2.57, "film's_bonds_changed": "none", "neighbours_Å": "none (the nearest is O at 2.97)", "guest's_Bader_charge_e": 0.1, "cell's_moment_μB": 1.0, "guest's_Hirshfeld_moment_μB": 0.73, "highest_filled_level": {"over_the_film's_valence_edge_eV": 4.86, "share_on_the_guest": 0.65}, "lowest_empty_level": {"over_the_film's_valence_edge_eV": 5.7, "share_on_the_guest": 0.59}, "atoms_within_3.6_Å_of_the_guest_xyz": "O -0.20 -2.73 -1.14; H 2.62 1.58 0.67; H 1.67 -1.98 1.81; O -2.33 2.18 0.01; H 1.98 2.54 -0.67; O -3.37 -0.13 -0.57; H 1.33 -0.81 -3.06"}, "cell 2": {"from_its_crystal_eV": 2.58, "film's_bonds_changed": "none", "neighbours_Å": "none (the nearest is H at 2.74)", "guest's_Bader_charge_e": 0.13, "cell's_moment_μB": 1.0, "guest's_Hirshfeld_moment_μB": 0.68, "highest_filled_level": {"over_the_film's_valence_edge_eV": 4.99, "share_on_the_guest": 0.63}, "lowest_empty_level": {"over_the_film's_valence_edge_eV": 5.95, "share_on_the_guest": 0.57}, "atoms_within_3.6_Å_of_the_guest_xyz": "H -2.20 -1.29 -0.99; O 0.40 1.33 2.40; H -0.59 -1.31 -2.81; O 2.17 2.20 -0.90; O -3.03 1.12 0.54; H 0.65 -2.42 -2.21; O 2.17 0.12 -2.57; H 2.39 -2.44 0.47; C -3.16 -0.95 -1.40"}, "cell 3": {"from_its_crystal_eV": 2.5, "film's_bonds_changed": "none", "neighbours_Å": "none (the nearest is O at 2.78)", "guest's_Bader_charge_e": 0.09, "cell's_moment_μB": 1.0, "guest's_Hirshfeld_moment_μB": 0.76, "highest_filled_level": {"over_the_film's_valence_edge_eV": 4.88, "share_on_the_guest": 0.7}, "lowest_empty_level": {"over_the_film's_valence_edge_eV": 5.72, "share_on_the_guest": 0.7}, "atoms_within_3.6_Å_of_the_guest_xyz": "O 2.56 -0.62 -0.90; O 1.04 -2.67 -1.57"}}}, "+1": {"mean_from_its_crystal_eV": {"r²SCAN": 1.36, "r²SCAN+rVV10": 1.23, "PBEsol": 1.32}, "mean_from_the_free_atom_eV": {"r²SCAN": -1.48, "r²SCAN+rVV10": -1.8, "PBEsol": -1.75, "HSE06": -1.59, "DD-PBE0": -1.83}, "r²SCAN_lowest_sites": {"cell 1": {"from_its_crystal_eV": 1.32, "charge_correction_in_that_eV": 0.46, "film's_bonds_changed": "none", "neighbours_Å": "O 2.28, O 2.42", "guest's_Bader_charge_e": 0.84, "cell's_moment_μB": 0, "highest_filled_level": {"over_the_film's_valence_edge_eV": -0.72, "share_on_the_guest": 0.5}, "lowest_empty_level": {"over_the_film's_valence_edge_eV": 4.46, "share_on_the_guest": 0.56}, "atoms_within_3.6_Å_of_the_guest_xyz": "O -0.42 1.23 -1.87; O 2.32 -0.61 -0.29; O 0.28 -1.15 -2.25; H -1.35 -2.15 1.53; O 2.20 1.82 -0.83; Si -0.38 0.09 -3.05; O 1.60 -0.38 2.71; Si 3.24 0.74 -0.25; H -3.12 0.42 1.09; H -1.56 2.92 0.45; O 0.45 1.97 2.75; O 1.42 -2.99 -0.89; Si 2.61 -2.22 -0.13; Si -0.81 2.86 -1.88; Si 0.41 -2.80 -2.16; O -0.87 -0.20 3.47"}, "cell 2": {"from_its_crystal_eV": 1.34, "charge_correction_in_that_eV": 0.47, "film's_bonds_changed": "none", "neighbours_Å": "O 2.22", "guest's_Bader_charge_e": 0.85, "cell's_moment_μB": 0, "lowest_empty_level": {"over_the_film's_valence_edge_eV": 4.22, "share_on_the_guest": 0.61}, "atoms_within_3.6_Å_of_the_guest_xyz": "O -0.35 1.12 1.88; O 1.53 -0.52 2.03; O 1.33 1.95 -1.39; Si 0.91 0.72 2.91; H 1.70 -2.79 -0.05; H 2.84 -1.53 -0.59; O 1.42 -0.11 -3.05; Si -1.69 2.05 2.24; C 2.66 -2.31 0.16; H -2.86 -1.43 -1.55"}, "cell 3": {"from_its_crystal_eV": 1.41, "charge_correction_in_that_eV": 0.5, "film's_bonds_changed": "none", "neighbours_Å": "O 2.33, O 2.47", "guest's_Bader_charge_e": 0.85, "cell's_moment_μB": 0, "lowest_empty_level": {"over_the_film's_valence_edge_eV": 4.3, "share_on_the_guest": 0.63}, "atoms_within_3.6_Å_of_the_guest_xyz": "O -1.04 0.84 1.91; O 1.39 0.28 2.03; O -0.46 2.78 -0.76; Si 0.31 1.30 2.76; O 2.75 0.79 -1.29; H 2.26 -2.19 0.31; H 1.02 -2.76 1.44; O -3.22 0.21 0.69; O 0.78 1.56 -2.82; Si -2.60 1.33 1.67; C 2.05 -2.41 1.36; Si 2.43 -0.96 2.41; Si 2.12 0.64 -2.80"}}}, "+2": {"mean_from_its_crystal_eV": {"r²SCAN": 4.66, "r²SCAN+rVV10": 4.44, "PBEsol": 4.54}, "mean_from_the_free_atom_eV": {"r²SCAN": 1.82, "r²SCAN+rVV10": 1.41, "PBEsol": 1.47, "HSE06": 1.57, "DD-PBE0": 0.91}, "r²SCAN_lowest_sites": {"cell 1": {"from_its_crystal_eV": 4.6, "charge_correction_in_that_eV": 1.84, "film's_bonds_changed": "none", "neighbours_Å": "O 2.02, O 2.03, O 2.06, O 2.10", "guest's_Bader_charge_e": 1.43, "cell's_moment_μB": 1.0, "guest's_Hirshfeld_moment_μB": 0.65, "highest_filled_level": {"over_the_film's_valence_edge_eV": -1.5, "share_on_the_guest": 0.54}, "lowest_empty_level": {"over_the_film's_valence_edge_eV": 0.4, "share_on_the_guest": 0.59}, "atoms_within_3.6_Å_of_the_guest_xyz": "O -0.99 1.03 -1.42; O 1.84 -0.84 0.22; O -0.20 -1.23 -1.64; O 1.49 1.45 -0.30; Si -0.93 -0.12 -2.64; Si 2.78 0.53 0.20; H -1.47 -2.19 1.86; Si 2.13 -2.48 0.40; O 1.06 -0.58 3.12; O 0.96 -3.19 -0.45; Si -1.39 2.69 -1.49; Si 1.25 3.13 -0.22; Si -0.07 -2.94 -1.69"}, "cell 2": {"from_its_crystal_eV": 4.59, "charge_correction_in_that_eV": 1.85, "film's_bonds_changed": "none", "neighbours_Å": "O 2.04, O 2.11, O 2.14, O 2.15", "guest's_Bader_charge_e": 1.43, "cell's_moment_μB": 1.0, "guest's_Hirshfeld_moment_μB": 0.56, "highest_filled_level": {"over_the_film's_valence_edge_eV": -0.68, "share_on_the_guest": 0.5}, "lowest_empty_level": {"over_the_film's_valence_edge_eV": 0.86, "share_on_the_guest": 0.53}, "atoms_within_3.6_Å_of_the_guest_xyz": "O 1.20 -1.64 -0.22; O -1.29 -0.70 -1.52; O -1.56 -1.16 0.89; O 1.66 0.49 -1.27; O 0.34 1.08 2.38; Si -2.55 -1.10 -0.47; Si 2.54 -0.91 -0.97; Si 1.28 1.51 -2.56; O -1.32 2.72 1.20; Si -1.10 -2.18 2.19; O -0.07 0.88 -3.17; Si -0.92 -0.49 -3.16; Si 0.90 -3.26 0.20; Si -0.09 2.67 2.23; O 0.06 -3.13 1.56; O -0.44 -1.22 3.31; O -3.54 0.16 -0.40"}, "cell 3": {"from_its_crystal_eV": 4.79, "charge_correction_in_that_eV": 1.84, "film's_bonds_changed": "none", "neighbours_Å": "O 1.97, O 2.01, O 2.06", "guest's_Bader_charge_e": 1.42, "cell's_moment_μB": 1.0, "guest's_Hirshfeld_moment_μB": 0.57, "highest_filled_level": {"over_the_film's_valence_edge_eV": -1.2, "share_on_the_guest": 0.5}, "lowest_empty_level": {"over_the_film's_valence_edge_eV": 0.48, "share_on_the_guest": 0.54}, "atoms_within_3.6_Å_of_the_guest_xyz": "O 0.77 1.66 0.73; O 1.71 -0.54 -0.92; O 0.11 -1.27 1.62; O -0.97 2.24 -0.96; O -0.06 -2.06 -1.96; Si 1.19 -1.17 -2.41; H -2.69 0.22 1.18; Si -0.02 3.02 0.08; O -1.57 -2.62 0.08; Si 2.03 1.43 1.83; Si -0.53 -2.82 1.27; O -2.54 -1.08 -1.76; Si -1.62 -2.39 -1.56; O 0.66 0.11 -3.24; O 3.11 0.59 0.98; O 1.34 0.56 2.99; Si 3.28 -0.53 -0.19; Si 0.47 -0.78 3.21"}}}}, "run_times": ["the guest's starting places, by geometry alone, 3 runs: 11 to 12 s each on 4 vCPUs (AMD EPYC).", "relaxations with a learned potential, and not DFT, 18 runs (126 atoms): 5 to 30 s each on one shared H100.", "relaxations at each charge, in r²SCAN at the searches' cutoff, in our DFT code, 3 runs (126 atoms): 1,322 to 2,056 s each on 8 vCPUs (AMD EPYC).", "single points in r²SCAN, then r²SCAN+rVV10, then PBEsol, with the search for lower states, in our DFT code, 12 runs (125 to 126 atoms): 50 to 438 s each on 8 vCPUs (AMD EPYC, Intel Xeon).", "single points in HSE06, then DD-PBE0, with the search for lower states, in our DFT code, 3 runs (125 atoms): 14 to 23 s each on one H200.", "single points in HSE06, then DD-PBE0, with the search for lower states, in our DFT code, 9 runs (126 atoms): 155 to 1,529 s each on 16 vCPUs (AMD EPYC, Intel Xeon).", "relaxations of the film with the guest taken out, in r²SCAN at the searches' cutoff, in our DFT code, 3 runs (125 atoms): 238 to 442 s each on 4 vCPUs (Intel Xeon).", "the free atom in r²SCAN, in our DFT code (1 atoms): 166 s on 8 vCPUs (AMD EPYC).", "the free atom in r²SCAN+rVV10, in our DFT code (1 atoms): 173 s on 8 vCPUs (AMD EPYC).", "the free atom in PBEsol, in our DFT code (1 atoms): 154 s on 8 vCPUs (AMD EPYC).", "the free atom in HSE06, in our DFT code (1 atoms): 164 s on 8 vCPUs (AMD EPYC).", "the free atom in DD-PBE0, in our DFT code (1 atoms): 155 s on 8 vCPUs (AMD EPYC).", "the guest's own crystal, relaxed in r²SCAN, in our DFT code (4 atoms): 36 s on 8 vCPUs (AMD EPYC).", "the guest's own crystal, relaxed in r²SCAN+rVV10, in our DFT code (4 atoms): 31 s on 8 vCPUs (AMD EPYC).", "the guest's own crystal, relaxed in PBEsol, in our DFT code (4 atoms): 22 s on 8 vCPUs (AMD EPYC)."]}